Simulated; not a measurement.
{"formula": "W2MoSe4S2", "space_group": "P3m1", "property": "orbital make-up of the electronic states", "method": {"name": "r²SCAN+rVV10, with Löwdin's projections of the states", "program": "our DFT code", "known_error": "In our tests on 61 crystals, our DFT code and VASP agreed within 0.05 eV on a centre and 1 point on a share nine times in ten, but another choice of orbitals often changes a share by 10 to 60% of itself, and typically moves a centre by 0.1 eV, or by 0.3 for an early metal's d and 0.7 for a metal's p."}, "notes": ["Our DFT code projects the states on free atoms' orbitals, made orthogonal by Löwdin's method, and our own script averages over energy, so counts and shares are approximate.", "A shell's centre is the mean energy of the middle 80% of its filled states, over all its element's atoms, and its marks are the means around their 10% and 90% points. Its count includes its share of the bonds, so a formally empty shell has one too.", "Energies are from the valence-band top, and states are counted down to −17 eV. A shell may have gaps between its marks, so its centre is a mean and needn't be a level. Weight in a distant band can pull a mark far out, and the centre too.", "The shares of the highest filled and the lowest empty state are means over any states that are degenerate with them. Those within 0.3 eV can differ, since a flatter band nearby can outweigh that state.", "The rest of the states lies in shells that aren't named, such as most elements' outer s, or in no orbital, as between the atoms. Most metals' empty p shells aren't projected on, so their neighbours' counts and shares take in part of that weight.", "These states are calculated without spin–orbit coupling, which would split Se 4p and W 5d.", "The remaining notes are on the crystal's structure and ground state.", "With spin–orbit coupling a gap in r²SCAN+rVV10 is usually too narrow, so it needn't be nearer the real one than the gap without."], "caution": "The crystal's structure or ground state is in some doubt; see the notes after the results.", "structure": {"cell": {"a": 3.254, "c": 19.983}, "sites": [["W", "1a", 0, 0, 0], ["W", "1a", 0, 0, 0.3498], ["Mo", "1b", "1/3", "2/3", 0.6695], ["Se", "1a", 0, 0, 0.5856], ["Se", "1a", 0, 0, 0.7533], ["Se", "1b", "1/3", "2/3", 0.0842], ["Se", "1b", "1/3", "2/3", 0.9158], ["S", "1b", "1/3", "2/3", 0.273], ["S", "1b", "1/3", "2/3", 0.4266]], "relaxed_in": "r²SCAN+rVV10", "starting_structure": "a calculated one from the Alexandria database"}, "values": {"filled_shells": {"W 5d": {"electrons_per_atom": 4.9, "centre_eV": -3.49, "lower_mark_eV": null, "upper_mark_eV": -0.9}, "Mo 4d": {"electrons_per_atom": 5.2, "centre_eV": -2.93, "lower_mark_eV": -7.6, "upper_mark_eV": -0.8}, "Se 4p": {"electrons_per_atom": 4.2, "centre_eV": -3.5, "lower_mark_eV": -5.9, "upper_mark_eV": -1.3}, "S 3p": {"electrons_per_atom": 4.3, "centre_eV": -4.29, "lower_mark_eV": -6.7, "upper_mark_eV": -2.1}}, "shares_within_0.3_eV_of_the_valence_band_top_percent": {"W 5d": 55, "Se 4p": 22, "Mo 4d": 14, "S 3p": 4, "the rest": 5}, "shares_within_0.3_eV_of_the_conduction_band_bottom_percent": {"W 5d": 83, "S 3p": 7, "the rest": 10}, "shares_of_the_highest_filled_state_percent": {"W 5d": 41, "Mo 4d": 22, "Se 4p": 20, "S 3p": 10, "the rest": 7}, "shares_of_the_lowest_empty_state_percent": {"W 5d": 83, "S 3p": 6, "the rest": 11}}, "ground_state": {"method": "r²SCAN+rVV10", "program": "our DFT code", "energy_above_hull_meV_per_atom": 21, "magnetic_order": "none"}, "notes_on_the_results": {"notes": ["Part of W 5d lies far down, among the s bands, which pull its lower mark down to −8.9 eV, so that isn't given as a value.", "The remaining notes are on the crystal's structure and ground state.", "At its size, the gap in r²SCAN+rVV10 is typically 20 to 40% too narrow, by our tests, and can be under half the real one."]}, "run_times": {"this_property": ["Our DFT code, r²SCAN+rVV10 single point with density of states (9 atoms, 300 k-points, 1,200-point k-mesh for the density of states): 23 s on 16 vCPUs (AMD EPYC)."]}}